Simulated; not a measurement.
{"formula": "LiIn2AsSe2", "space_group": "I-4m2", "property": "relaxed structure and formation energy", "method": {"name": "r²SCAN+rVV10", "program": "dft"}, "notes": ["A learned potential took the relaxation's first steps, and DFT finished it. No distortion of lower symmetry was looked for, except any that an order of spins or orbitals brings, so the crystal may be unstable against one.", "The hull is built from a list of measured and predicted phases of these elements, in the same method. Most of those were relaxed by a learned potential and then loosely by DFT, which in a few left the potential's cell as it was.", "The formation energy is relative to bcc Li, fcc In, grey As and trigonal Se.", "Our list of phases has no other structure of this formula, so none was compared."], "caution": "Some of these results are doubtful; see the notes after them.", "structure": {"cell": {"a": 4.221, "c": 17.874}, "sites": [["Li", "2a", 0, 0, 0], ["In", "4e", 0, 0, 0.3361], ["As", "2c", 0, 0.5, 0.25], ["Se", "4f", 0, 0.5, 0.5775]], "relaxed_in": "r²SCAN+rVV10", "before_relaxation": {"source": "a calculated one, made by putting other elements into a structure from the Materials Project or the Crystallography Open Database and relaxing it with the learned potential PET-OMat", "space_group": "I-4m2", "cell": {"a": 4.305, "c": 18.049}, "sites": [["Li", "2a", 0, 0, 0], ["In", "4e", 0, 0, 0.3362], ["As", "2c", 0, 0.5, 0.25], ["Se", "4f", 0, 0.5, 0.5775]]}}, "values": {"formation_energy_eV_per_atom": -0.797, "energy_above_hull_meV_per_atom": 8, "cohesive_energy_eV_per_atom": 3.36, "band_gap_eV": 1.05, "gap_is_direct": true, "least_direct_gap_eV": 1.05, "density_g_per_cm3": 4.9, "volume_Å3_per_atom": 26.54, "magnetic_order": "none", "dimensions_of_bonding": 3, "is_polar": false, "nearest_neighbours_Å": {"Li–Se": 2.52, "In–As": 2.61}, "neighbours": {"Li": "4 Se at 2.52 Å [LiSe₄ tetrahedron]", "In": "2 As at 2.61 Å and 2 Se at 2.61 Å [InAs₂Se₂ tetrahedron]", "As": "4 In at 2.61 Å", "Se": "2 Li at 2.52 Å and 2 In at 2.61 Å"}, "lowest_mixture_of_other_formulas": [{"formula": "LiInSe2", "space_group": "I-42d", "share_of_atoms": 0.667, "formation_energy_eV_per_atom": -1.027, "structure_is_from": "the Materials Project"}, {"formula": "InAs", "space_group": "F-43m", "share_of_atoms": 0.333, "formation_energy_eV_per_atom": -0.36, "structure_is_from": "the Materials Project"}], "energy_above_that_mixture_meV_per_atom": 8}, "notes_on_the_results": {"notes": ["Through its 4 Se, Li shares corners with 4 Li (Li–Se–Li 113°) and 8 In. Through its 2 As and 2 Se, In shares corners with 4 Li and 8 In (In–Se/As–In 108 to 110°).", "No moments survive from a start with parallel spins.", "The band gap is direct, at Γ.", "At its size, the gap in r²SCAN+rVV10 is typically 20 to 40% too narrow, by our tests, and can be under half the real one."], "on_the_method": {"known_error": "On compounds with a large volume per atom in our tests, it missed measured formation enthalpies by 0.06 eV per atom and volumes by 1.7% on average. Its competing phases and elements may have used any of our builds. Put on one zero, their energies agreed within 0.13 meV per atom in nine of ten, but about one magnetic run in fifty ended in another state."}}, "run_times": {"relaxation_and_ground_state": ["r²SCAN+rVV10 single point, 2 runs (6 atoms): 11 s (243 k-points) and 12 s (64 k-points, spin-polarised) on 4 vCPUs (Intel Xeon).", "r²SCAN+rVV10 relaxation (6 atoms, 64 k-points, 5 steps): 19 s on 4 vCPUs (Intel Xeon).", "r²SCAN+rVV10 single point with band energies, 2 runs (6 atoms, 64 k-points): 8 s (bands at 3 k-points) and 13 s (bands at 54 k-points) on 4 vCPUs (Intel Xeon).", "Together these used 4.2 vCPU-minutes."]}}